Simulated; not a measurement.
{"property": "adsorption energy", "adsorbate": "NEt3", "adsorbate_name": "triethylamine", "adsorbate_formula": "C6H15N", "surface": "bare Cu₂O(111)", "series": ["Adsorption of NEt3 on bare oxides, changing the oxide"], "definition": "The energy of the slab with one adsorbate, less those of the relaxed clean slab and the free adsorbate, so that a negative one means binding. It has no zero-point, thermal or spin–orbit term.", "method": "Plane-wave PAW DFT, with a dipole correction and Gaussian smearing of 0.01 eV, extrapolated to none. r²SCAN+rVV10 relaxed the slabs at a cutoff of 570 eV with the Γ point. rev-vdW-DF2, RPBE-D3, HSE06-D3 and ωB97M-V are self-consistent single points on those structures, at 510 eV (570 for ωB97M-V). D3 is the dftd3 library's, with zero damping for RPBE and Becke–Johnson damping for HSE06. The free adsorbate is in a box, at Γ, relaxed from a conformer that the learned potential OrbMol chose. The DFT code's cutoffs are the middle of a smooth edge, and its single points have its search for lower electronic states. The slab's runs have no spin, and that with the adsorbate was tested for a magnetic state.", "slab": "The slab was cut from the bulk crystal, with 4 trilayers, of which the lowest 2 are held. Its back is bare and relaxed. Its cell has 32 O and 64 Cu, and one adsorbate on one side, which is 0.81 per nm².", "search": "The learned potential PET-MAD with D3 and another learned potential proposed poses from 240 starts and 48 further moves. DFT took a few steps in 10 trials, and went on to relax 5. The search was for the whole molecule, and didn't look for its reactions, whose products may lie much lower. Starts were put in contact, so a barrier may lie between the gas and a structure here.", "known_errors": "Against 25 measured energies of small molecules on bare MgO, TiO₂ and ZnO, r²SCAN+rVV10 passed our check. It missed them by 0.12 eV on average (20% of their mean), always binding too strongly, and changes between like cases by 0.08 eV (23%). The other methods' errors in the energies were 9% in rev-vdW-DF2, 17% in RPBE-D3, 24% in HSE06-D3 and 19% in ωB97M-V. In 76 adsorptions of molecules on silicon and, less often, its oxide and nitride, mostly weak ones, the mean differences from our values corrected to CCSD(T) were 8% (0.05 eV) for r²SCAN+rVV10, 10% for rev-vdW-DF2, 12% for ωB97M-V, 15% for RPBE-D3 and 17% for HSE06-D3. In 70 random cases, two searches that were at least as thorough as this one differed by over 0.05 eV in five (by up to 1.2 eV, or about 50%), and in a sixth only one of them found a minimum with the molecule whole. So a lower structure is missed in a few per cent or more. In 25 cases, 1.3 to 2 times the area moved the energy by 0.02 eV on average (1%), and 0.19 at most. In 27 cases on nine crystalline faces, a slab half as thick again moved it by 0.01 eV on average (1%) and 0.08 at most, but on rutile TiO₂(110) the thickness moved it by up to 0.3 eV (12%).", "notes": ["This is the stoichiometric face, whose singly bonded Cu have sunk sideways, 1.6 Å from their sites, and move easily. A face without them may be more stable, and wasn't tried.", "Relaxed again without the adsorbate, the slab ended 0.12 eV below its first form in r²SCAN+rVV10, and the energies count from that lower one. The search was then made again on the lowered slab, and its counts are of that second one."], "adsorption_energy_eV": {"r²SCAN+rVV10": -1.8, "rev-vdW-DF2": -1.52, "RPBE-D3": -1.97, "HSE06-D3": -1.87, "ωB97M-V": -1.93}, "agreement": "The 5 functionals agree on the sign. They span 0.45 eV, or 25% of r²SCAN+rVV10's value.", "log10_of_the_desorption_rate_per_s": {"about": "Only an estimate, which takes the binding energy for the barrier. Its prefactor of 1e16 per second is assumed, and could be off by two or three powers of ten. Each 0.1 eV of error in the energy is about another, and r²SCAN+rVV10 mostly binds too strongly, so the true rate is probably higher, and may lie outside the range. A reaction may come first.", "150 °C": {"r²SCAN+rVV10": -5, "range_over_the_functionals": [-7, -2]}, "300 °C": {"r²SCAN+rVV10": 0, "range_over_the_functionals": [-1, 3]}}, "in_r²SCAN+rVV10": {"geometry": {"about": "A bond here is a distance within 0.4 Å of the sum of two covalent radii, or 0.3 Å with H.", "binding": "Its N is bonded to 1 Cu of the surface.", "bonds_to_the_surface": {"adsorbate N (which had bonds to 3 C) to surface Cu (which had bonds to 1 O)": {"ang": [1.98], "bond_index_ICOBI": [0.36]}}, "height_of_its_lowest_N_over_the_outermost_O_ang": 1.76, "its_most_changed_bonds_free_and_adsorbed_ang": {"C–N": [[1.461, 1.501], [1.462, 1.5], [1.461, 1.498]], "C–H": [[1.106, 1.092], [1.106, 1.095], [1.107, 1.098], [1.091, 1.094]]}, "angles_free_and_adsorbed_deg": {"at its bonded N": [[111.1, 111.1, 111.1], [108.0, 108.4, 111.2]]}, "largest_move_in_the_slab_but_for_H_ang": {"Cu": 1.31}, "shortest_distance_to_its_periodic_images_ang": 6.05}, "parts_of_the_energy_eV": {"straining_the_slab": 0.69, "straining_the_adsorbate": 0.2, "between_its_periodic_images_without_the_slab": 0.0, "joining_the_two_in_those_shapes": -2.69}, "rVV10's_term_within_the_whole_eV": -0.56, "bader_charges_e": {"net_on_the_adsorbate's_atoms": 0.12, "at_its_closest_bonds_before_and_after": {"adsorbate N (which had bonds to 3 C)": [-1.02, -1.0], "surface Cu (which had bonds to 1 O)": [0.33, 0.55]}}, "dipole_of_the_free_adsorbate_debye": 0.47, "shift_of_the_vacuum_level_on_adsorption_eV": -1.08, "other_relaxed_structures": [{"binding": "Its N is bonded to 1 Cu of the surface.", "closest_bonds": ["adsorbate N (which had bonds to 3 C) to surface Cu (which had bonds to 1 O), 1.98 Å"], "energy_from_the_same_zero_eV": -1.77}, {"binding": "Its H is near enough to the surface's Cu for a long or partial bond.", "closest_bonds": ["adsorbate H (which had bonds to 1 C) to surface Cu (which had bonds to 1 O), 2.06 Å"], "energy_from_the_same_zero_eV": -1.0}], "structure": {"about": "In Å, from the slab's nearest atom, with z along the outward normal.", "cell_ang": [[11.965, 0.0, 0.0], [-5.982, 10.362, 0.0], [0.0, 0.0, 30.0]], "adsorbate": ["C -2.06 1.28 2.46", "C -1.46 -0.11 2.50", "N -0.06 -0.21 1.97", "C 0.79 0.81 2.67", "C 2.28 0.62 2.49", "C 0.44 -1.60 2.24", "C 0.54 -2.04 3.69", "H -1.62 1.95 3.20", "H -3.13 1.21 2.65", "H -1.93 1.74 1.48", "H -1.44 -0.45 3.54", "H -2.07 -0.81 1.92", "H 0.53 0.79 3.74", "H 0.49 1.78 2.28", "H 2.67 -0.26 3.01", "H 2.80 1.50 2.88", "H 2.54 0.53 1.43", "H 1.42 -1.69 1.77", "H -0.24 -2.27 1.69", "H 1.03 -3.02 3.71", "H -0.44 -2.17 4.17", "H 1.13 -1.37 4.30"], "nearest_atoms_of_the_slab": ["Cu 0.00 0.00 0.00", "O -3.11 -1.48 0.09", "Cu -1.21 2.62 -0.54", "Cu 3.43 -0.50 -0.53", "O 0.37 3.06 0.25", "O 3.24 -2.15 0.20", "Cu 1.67 -2.71 -0.50", "O -2.96 2.04 -0.81", "O 3.38 1.33 -0.83", "Cu 1.85 2.27 -0.38", "Cu -1.62 -2.29 -0.55", "O -0.08 -3.28 -0.80", "Cu -3.06 0.21 -0.57", "Cu -4.51 2.96 -0.41", "Cu -0.06 -5.06 -0.35", "Cu 4.68 2.57 -0.40", "Cu -4.38 -2.62 -0.45", "O 0.22 0.10 -1.86"]}}, "orbital_levels_from_the_vacuum_eV": {"about": "A thin slab's edges differ from a thick crystal's, and may be those of either face. An empty level within 1.2 eV of the vacuum is left out.", "r²SCAN+rVV10": {"free_adsorbate": {"highest_filled": -5.05}, "clean_slab_on_the_mesh": {"highest_filled": -5.03, "lowest_empty": -4.17}, "with_the_adsorbate_on_the_mesh": {"highest_filled": -3.96, "lowest_empty": -3.05, "shares_of_those_on_the_adsorbate": [0.0, 0.01]}}, "HSE06": {"free_adsorbate": {"highest_filled": -5.77}, "clean_slab_on_the_mesh": {"highest_filled": -5.62, "lowest_empty": -3.61}, "with_the_adsorbate_on_the_mesh": {"highest_filled": -4.62, "lowest_empty": -2.56, "shares_of_those_on_the_adsorbate": [0.0, 0.01]}}}, "runs_below": "They are those on the slab with its adsorbate, and any that ran out of memory. The references' had like inputs, and are left out with their warnings. The first steps were stopped after six on purpose, which the DFT code can call a failure.", "run_times": ["relaxations with a learned potential, and not DFT, 2 runs (118 atoms): 39 to 43 s each on one shared H100.", "search for poses with the learned potential PET-MAD-S 1.6.0 and D3, 2 runs (118 atoms): 1,688 to 1,933 s each on 16 vCPUs (AMD EPYC).", "r²SCAN+rVV10 first steps from several poses in the DFT code, 6 runs (118 atoms): 253 to 1,294 s each on 8 vCPUs (AMD EPYC, Intel Xeon).", "r²SCAN+rVV10 relaxation, 10 runs (118 atoms): 43 to 893 s each on 8 vCPUs (AMD EPYC, Intel Xeon).", "run in the DFT code that needed more memory, 2 runs: 550 to 878 s each on 8 vCPUs (Intel Xeon).", "r²SCAN+rVV10 single point (118 atoms): 265 s on 16 vCPUs (AMD EPYC).", "r²SCAN+rVV10 single point, 4 runs (118 atoms): 311 to 559 s each on 8 vCPUs (AMD EPYC, Intel Xeon).", "rev-vdW-DF2 and RPBE single points (118 atoms): 54 s on 8 vCPUs (AMD EPYC).", "HSE06 single point (118 atoms): 754 s on 8 vCPUs (AMD EPYC).", "ωB97M-V single point (118 atoms): 4,295 s on 16 vCPUs (Intel Xeon)."]}